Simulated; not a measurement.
{"formula": "Li3BS3", "space_group": "Pnma", "property": "point defect", "of": {"defect": "interstitial S"}, "method": {"name": "HSE06 supercell at one k-point, with the atoms held where r²SCAN left them after a search in PBEsol, and corrected for its size", "program": "VASP 6.6.1, with our DFT code for the band gap and the permittivities, and pydefect 0.10.1 for the correction"}, "notes": ["Charges from +2 to −2 were calculated, in a supercell of 56 atoms whose images lie 10.2 Å apart. There, at one mean-value k-point, away from Γ, VASP relaxed 16 defect structures with PBEsol, and then, with r²SCAN, the best at each charge that the defect held. A relaxation stops, often at its first step in the second functional, once it is predicted to gain under 4 meV more in the first or 8 meV in the second, and that gain is counted. One that runs out of steps may have up to 50 meV left. The size correction (after Kumagai and Oba) uses a static permittivity of 5.4 to 7.3 by axis.", "Only its likeliest places were calculated, so a lower one may have been missed. Only the nearest neighbours are listed, so longer bonds may be left out.", "The remaining notes are on the crystal's structure and ground state.", "The gap in r²SCAN is typically 20 to 30% too narrow, by our tests."], "caution": "Some of these results are doubtful; see the notes after them.", "structure": {"cell": {"a": 8.117, "b": 10.099, "c": 6.164}, "sites": [["Li", "4c", 0.0045, 0.25, 0.0479], ["Li", "8d", 0.17, 0.5095, 0.6039], ["B", "4c", 0.3809, 0.25, 0.8824], ["S", "4c", 0.2976, 0.25, 0.1584], ["S", "8d", 0.078, 0.5939, 0.2417]], "relaxed_in": "r²SCAN", "starting_structure": "a measured one from the Crystallography Open Database"}, "values": {"host_band_gap_eV": 4.13, "stable_charges": [2, 0, -2], "transition_levels": [{"charges": "+2/0", "above_valence_band_eV": 0.45, "below_conduction_band_eV": 3.68}, {"charges": "0/-2", "above_valence_band_eV": 2.67, "below_conduction_band_eV": 1.47}]}, "ground_state": {"method": "r²SCAN", "program": "our DFT code", "energy_above_hull_meV_per_atom": 0, "magnetic_order": "none"}, "notes_on_the_results": {"notes": ["VASP then ran HSE06 on five of the defect's structures and on the perfect cell, with the atoms held. Those are the states that were stable in r²SCAN or might become so, and the hybrid hasn't tested any other charge. The valence-band top is the perfect cell's highest level, moved by r²SCAN's step from its k-point to the true top, and the gap of 4.1 eV is HSE06's by our DFT code.", "As the Fermi level rises through the gap, the defect's charge goes from +2 to 0, then −2. (+2/0) lies 0.45 eV above the valence-band top and 3.68 eV below the conduction-band bottom. It takes more than one electron at once (negative U), and there the charge +1 lies 0.14 eV higher. (0/−2) lies 2.67 eV above the valence-band top and 1.47 eV below the conduction-band bottom. It takes more than one electron at once (negative U), and there the charge −1 lies 0.60 eV higher.", "Counting from the valence-band top, the study from r²SCAN's energies, in the same gap, has (+2/+1) at 0.38 eV; (+1/0) at 0.49 eV; (0/−2) at 2.70 eV.", "At a charge of −2, it has 2 B at 1.94 to 2.04 Å and 3 Li at 2.44 to 2.77 Å. At a charge of 0, it has 1 S at 2.07 Å and 3 Li at 2.47 to 2.50 Å, and one Li atom has moved 1.2 Å away from it. At a charge of +2, it has 2 S at 2.09 Å, and 2 Li atoms have moved 0.9 to 1.2 Å away from it.", "At a charge of −1 at least one starting structure didn't settle, or rearranged the whole cell, and is left out.", "In the study in r²SCAN, the last hole at a charge of +2 is bound hardly more deeply, if at all, than one that traps itself in the perfect crystal, which gains 0.45 eV with its self-interaction avoided. So it may belong or pass to the host, and that charge may not be stable. HSE06 often makes so wide a gap too narrow, by a few tenths of an eV or, in the widest, by over 2 eV, so levels may lie further from one edge or both than is given, and one just inside the true gap may be missed.", "The remaining notes are on the crystal's structure and ground state.", "Only estimates put some other structures of this formula higher, so one may still be lower. They rest partly on a stored DFT result in ABINIT's r²SCAN, shifted by a fit to the scale of our DFT code's r²SCAN, and partly on a structure that a learned potential relaxed, and DFT didn't."], "on_the_method": {"known_error": "This sort of defect wasn't checked systematically, but donors' levels deeper than 0.1 eV were 0.3 eV from measured ones on average, and anion vacancies' 0.5 eV."}}, "run_times": {"this_property": ["Our DFT code, r²SCAN single point (28 atoms, 24 k-points): 9 s on 4 vCPUs (AMD EPYC).", "Our DFT code, HSE06 single point with band energies (28 atoms, 12 k-points, bands at 4 k-points): 93 s on 16 vCPUs (AMD EPYC).", "Our DFT code, r²SCAN single point with band energies (28 atoms, 54 k-points, bands at 4 k-points): 5 s on 16 vCPUs (AMD EPYC).", "Our DFT code, r²SCAN DFPT Γ-point phonons, permittivity and Born charges with their ground state (28 atoms, 24 k-points, further k-points of its own for the field's response): 48 s on 16 vCPUs (AMD EPYC).", "pydefect, finite-size charge corrections, 19 runs: 2 to 9 s each on 4 vCPUs (AMD EPYC), summing to 85 s.", "Its runs, timed or not, include those on the perfect crystal, and the semilocal search for the defect's structures."]}}